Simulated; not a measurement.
{"formula": "Ni2Cu2Zn7", "space_group": "Imm2", "property": "plasma frequency and Fermi velocity", "method": {"name": "r²SCAN", "program": "The DFT code and BoltzTraP2 26.3.1", "known_error": "In our tests on 28 metals, its plasma frequencies missed the measured ones by 13% in the median and were mostly too high, most of all in the magnets Fe and FeSn, at 1.7 and 2.6 times the measured."}, "notes": ["BoltzTraP2 interpolated the bands from 645 irreducible k-points. The sums over the Fermi surface are at 300 K, without spin–orbit coupling. The plasma frequency is Drude's, unscreened. All electrons are taken to have one mean free path λ, which isn't calculated. Correlations that make electrons heavier are left out."], "values": {"plasma_frequency_eV": 6.22, "rms_fermi_velocity_1e5_m_per_s": 8.0, "resistivity_times_mean_free_path_1e-16_ohm_m2": 10.6, "lowest_plasma_frequency_eV": 5.26, "highest_plasma_frequency_eV": 6.77, "resistivity_times_mean_free_path_along_best_axis_1e-16_ohm_m2": 9.14, "resistivity_times_mean_free_path_along_worst_axis_1e-16_ohm_m2": 14.1}, "structure": {"cell": {"a": 3.977, "b": 10.954, "c": 6.481}, "sites": [["Ni", "4d", 0, 0.2082, 0], ["Cu", "2a", 0, 0, 0.2172], ["Cu", "2b", 0, 0.5, 0.0086], ["Zn", "2a", 0, 0, 0.8424], ["Zn", "4d", 0, 0.1454, 0.5143], ["Zn", "4d", 0, 0.3465, 0.297], ["Zn", "4d", 0, 0.3578, 0.705]], "relaxed_in": "r²SCAN", "starting_structure": "a calculated one from the Alexandria database"}, "ground_state": {"method": "r²SCAN", "program": "dft", "energy_above_hull_meV_per_atom": 60, "magnetic_order": "none"}, "notes_on_the_results": {"notes": ["The plasma frequency is 6.77 eV along a, 6.54 along c and 5.26 along b, with a root mean square of 6.22. On their own k-mesh, these sums have 0.30 states per eV and atom at the Fermi level.", "The resistivity times λ is 9.14 × 10⁻¹⁶ Ω m² along a, 9.67 along c and 14.1 along b, with a harmonic mean of 10.6."]}, "run_times": {"this_property": ["r²SCAN single point with band energies, 5 runs (11 atoms, 300 k-points): from 13 s (bands at 98 k-points) to 42 s (bands at 645 k-points) on 16 vCPUs (AMD EPYC), summing to 2.2 min.", "BoltzTraP2, band interpolation and Boltzmann transport, 3 runs (11 atoms, 7 bands): from 12 s (98 irreducible k-points) to 14 s (645 irreducible k-points) on 4 vCPUs (Intel Xeon), summing to 38 s.", "Together these used 38 vCPU-minutes."]}}